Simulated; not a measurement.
{"formula": "LiZn(CO3)(OH)", "space_group": "Pmn2_1", "property": "effective masses", "method": {"name": "r²SCAN without spin–orbit coupling or phonons, as the bare bands' conductivity masses, averaged over each edge's carriers at 300 K", "program": "The DFT code and BoltzTraP2 26.3.1", "known_error": "In our tests against HSE06 with spin–orbit coupling, r²SCAN's mean masses were 8% off for the electrons of 12 semiconductors and 13% off for the holes of nine, which were mostly too light."}, "notes": ["A carrier's mass is the harmonic mean over directions.", "The distance to the next band is the least at one k-point, among the states within 0.1 eV of the edge.", "Values are capped at 50 mₑ. A heavier mass is only rough, and the interpolation's noise can make it far too light.", "Coordinates of k are in the reciprocal axes of the conventional cell.", "The remaining notes are on the crystal's structure and ground state.", "The gap in r²SCAN is typically 20 to 30% too narrow, by our tests."], "structure": {"cell": {"a": 3.305, "b": 5.292, "c": 9.531}, "sites": [["Li", "2a", 0, 0.1668, 0], ["Zn", "2a", 0, 0.4295, 0.338], ["H", "2a", 0, 0.6283, 0.029], ["C", "2a", 0, 0.9413, 0.2715], ["O", "2a", 0, 0.1485, 0.1996], ["O", "2a", 0, 0.5258, 0.9436], ["O", "2a", 0, 0.728, 0.2079], ["O", "2a", 0, 0.9549, 0.4061]], "relaxed_in": "r²SCAN", "starting_structure": "a calculated one from the Open Quantum Materials Database"}, "values": {"electron_mass_mₑ": 0.57, "electron_masses_by_direction_mₑ": {"along b": 0.51, "along a": 0.55, "along c": 0.68}, "electron_density_of_states_mass_mₑ": 0.57, "effective_density_of_conduction_states_at_300_K_per_cm3": 1.1e+19, "conduction_bottom_at": "Γ", "distance_to_the_next_conduction_band_eV": 0.98, "hole_mass_mₑ": 2.7, "hole_masses_by_direction_mₑ": {"along b": 1.0, "along c": 12, "along a": "over 50"}, "hole_density_of_states_mass_mₑ": 11, "effective_density_of_valence_states_at_300_K_per_cm3": 9.3e+20, "valence_top_at": "near k = (0.21, 0, 0)", "distance_to_the_next_valence_band_eV": 0.0}, "ground_state": {"method": "r²SCAN", "program": "dft", "energy_above_hull_meV_per_atom": 0, "magnetic_order": "none"}, "notes_on_the_results": {"notes": ["The valence band comes within 0.02 eV of its top at Γ too.", "Holes, whose edge lies at a point near k = (0.21, 0, 0): 1.01 mₑ along b, 12.3 along c and 64 along a, with a harmonic mean of 2.75. Their band comes within 0.02 eV of that edge at Γ, where the gap counts as direct. Their density-of-states mass, with all bands and valleys, is 11.1 mₑ. At the edge's own wavevector, the next band lies 0.11 eV lower. Among the states within 0.1 eV of the edge, that vertical distance falls to zero."]}, "run_times": {"this_property": ["r²SCAN single point with band energies, 2 runs (16 atoms, 60 k-points): 8 s (bands at 1 k-point) and 20 s (bands at 70 k-points) on 4 vCPUs (AMD EPYC).", "r²SCAN single point with band energies, 4 runs (16 atoms, 60 k-points): from 8 s (bands at 247 k-points) to 12 s (bands at 320 k-points) on 16 vCPUs (AMD EPYC), summing to 39 s.", "BoltzTraP2, band interpolation and Boltzmann transport (16 atoms, 4 bands, 510 irreducible k-points): 6 s on 4 vCPUs (AMD EPYC).", "Together these used 13 vCPU-minutes."]}}